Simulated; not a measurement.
{"formula": "Cm6OsBr10", "space_group": "P-1", "property": "relaxed structure and formation energy", "method": {"name": "r²SCAN+rVV10", "program": "dft", "known_error": "On compounds of Pa to Cm in our tests, with or without rVV10, it missed over 50 measured formation enthalpies by 0.07 to 0.08 eV per atom and 147 volumes by 2.2% on average."}, "notes": ["DFT took every step of the relaxation. No distortion of lower symmetry was looked for, except any that an order of spins or orbitals brings, so the crystal may be unstable against one.", "The values with spin–orbit coupling rest on a further run, with no atom moved and the spins started along c. All the others leave it out. With Pa to Cm we haven't tested the coupling's effect on the formation energy against measurement, and it can differ much between functionals and between programs.", "The hull is built from a list of measured and predicted phases of these elements, in the same method. Most of those were relaxed by a learned potential and then loosely by DFT, which in a few left the potential's cell as it was.", "In our tests the cohesive energies of 22 transition metals missed by 0.4 eV per atom on average, and a compound carries its elements' errors in proportion.", "In our tests the cohesive energies of Th to Cm missed by up to 1 eV per atom.", "The density takes Cm's mass number as 247.", "A label such as Cm1 counts that element's sites, in the structure's order.", "Our list of phases has no other structure of this formula, so none was compared.", "Nearly all the compounds of Cm from which the hull is built are copies of like elements' compounds, so a missing competing phase is likelier than usual.", "Curium has no stable isotope, so this crystal is radioactive.", "Its gap is called direct or indirect in the zone of the magnetic cell, which is twice as large as the crystal's primitive cell and folds its bands.", "r²SCAN+rVV10 can choose the wrong magnetic order, or give one to a crystal that really has none."], "caution": "Some of these results are doubtful; see the notes after them.", "values": {"formation_energy_eV_per_atom": -1.673, "energy_above_hull_meV_per_atom": 10, "cohesive_energy_eV_per_atom": 4.51, "band_gap_eV": 0.27, "gap_is_direct": false, "least_direct_gap_eV": 0.29, "density_g_per_cm3": 7.37, "volume_Å3_per_atom": 32.74, "magnetic_order": "antiferromagnetic", "kind_of_order_is_decided_in_this_method": true, "net_moment_μB_per_formula_unit": 0.0, "formation_energy_with_spin_orbit_eV_per_atom": -1.641, "band_gap_with_spin_orbit_eV": 0.29, "dimensions_of_bonding": 3, "is_polar": false, "nearest_neighbours_Å": {"Cm–Os": 2.69, "Cm–Br": 2.86}, "neighbours": {"Cm1, Cm2 and Cm3": "1 Os at 2.69 to 2.80 Å and 5 Br at 2.86 to 3.11 Å", "Os": "6 Cm (2 at 2.69, 2 at 2.70 and 2 at 2.80 Å) [octahedron, angles 87 to 93°]", "Br1, Br2 and Br3": "3 Cm at 2.94 to 3.11 Å", "Br4": "2 Cm at 2.86 and 2.89 Å (82° apart)", "Br5": "4 Cm at 3.05 to 3.10 Å"}, "shortest_distances_of_other_pairs_Å": {"Cm–Cm": 3.78}, "lowest_mixture_of_other_formulas": [{"formula": "Cm4OsBr4", "space_group": "C2/c", "share_of_atoms": 0.529, "formation_energy_eV_per_atom": -1.351, "structure_is_by_analogy": true}, {"formula": "CmBr3", "space_group": "Cmcm", "share_of_atoms": 0.471, "formation_energy_eV_per_atom": -2.057, "structure_is_by_analogy": true}], "energy_above_that_mixture_meV_per_atom": 10}, "structure": {"cell": {"a": 7.469, "b": 9.245, "c": 9.229, "alpha": 109.37, "beta": 97.45, "gamma": 106.99}, "sites": [["Cm", "2i", 0.0201, 0.6964, 0.9031], ["Cm", "2i", 0.122, 0.0417, 0.7503], ["Cm", "2i", 0.3795, 0.1506, 0.1914], ["Os", "1a", 0, 0, 0], ["Br", "2i", 0.0949, 0.3704, 0.8228], ["Br", "2i", 0.1861, 0.7255, 0.6339], ["Br", "2i", 0.2693, 0.0836, 0.4633], ["Br", "2i", 0.3757, 0.4769, 0.2831], ["Br", "2i", 0.4482, 0.8207, 0.0858]], "relaxed_in": "r²SCAN+rVV10", "before_relaxation": {"source": "a guess, made by putting other elements into another crystal's structure, with its cell estimated from like compounds, by learned potentials and a fit to DFT's volumes", "space_group": "P-1", "cell": {"a": 7.425, "b": 9.223, "c": 9.313, "alpha": 108.41, "beta": 96.82, "gamma": 105.49}, "sites": [["Cm", "2i", 0.0319, 0.7041, 0.9075], ["Cm", "2i", 0.1262, 0.0482, 0.7536], ["Cm", "2i", 0.3704, 0.1446, 0.1861], ["Os", "1a", 0, 0, 0], ["Br", "2i", 0.0956, 0.373, 0.8302], ["Br", "2i", 0.2074, 0.7396, 0.6472], ["Br", "2i", 0.2535, 0.0888, 0.4591], ["Br", "2i", 0.3478, 0.4615, 0.282], ["Br", "2i", 0.453, 0.8226, 0.0847]]}}, "notes_on_the_results": {"notes": ["Through its 5 Br, Cm1 shares edges with 2 Cm, and corners with 6 Cm (Cm–Br–Cm 80 to 176°). Through its 5 Br, Cm2 shares edges with 2 Cm, and corners with 7 Cm (Cm–Br–Cm 80 to 176°). Through its 5 Br, Cm3 shares edges with 3 Cm, and corners with 5 Cm (Cm–Br–Cm 80 to 173°). That count leaves out Os.", "The formation energy is relative to antiferromagnetic distorted double hcp Cm, hcp Os and solid Br₂.", "The relaxed crystal is itself among the listed phases, one built by analogy with a form of Pr₆OsBr₁₀.", "Spin–orbit coupling changes the gap by at most a third, and on average narrows the direct gaps by under a third of the least one, so the bands are taken not to be inverted by it. Its band edges weren't searched for again with spin–orbit coupling, so its gap with that may be too wide.", "In r²SCAN+rVV10, a gap as narrow as this crystal's is often half the real one, or less."]}, "run_times": {"relaxation_and_ground_state": ["r²SCAN+rVV10 single point, 54 runs (spin-polarised): from 27 s (17 atoms, 36 k-points, light settings) to 9.2 min (17 atoms, 96 k-points) on 16 vCPUs, summing to 2.0 h.", "r²SCAN+rVV10 relaxation, 2 runs (spin-polarised): 13 min (17 atoms, 36 k-points, 10 steps) and 28 min (34 atoms, 40 k-points, 8 steps) on 16 vCPUs (Intel Xeon).", "r²SCAN+rVV10 single point with band energies, 3 runs (34 atoms, spin-polarised): from 1.8 min (12 k-points, bands at 15 k-points) to 11 min (48 k-points, bands at 88 k-points) on 16 vCPUs, summing to 21 min.", "r²SCAN+rVV10+SOC single point with band energies (34 atoms, 12 k-points, bands at 15 k-points): 39 min on 16 vCPUs (Intel Xeon).", "Together these used 58 vCPU-hours."]}}